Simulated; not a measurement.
{"formula": "Rb5CeO4", "space_group": "Cmmm", "property": "Bader charges", "method": {"name": "r²SCAN+rVV10, with Bader's analysis of the density", "program": "our DFT code", "known_error": "In our tests on over 100 crystals, our DFT code's and VASP's mean charges of an element differed by 0.01 e in the median, and by about 0.3 e at most, in perchlorates, where our DFT code's match a calculation with all the electrons."}, "notes": ["Sites are numbered by element in the order of the structure's list, and are given only where an element's atoms differ by 0.05 e or more.", "A Bader charge is not an oxidation state: in a salt it's usually smaller, and in an alloy it also counts how the atoms share the space.", "Our own script averages the atoms' charges, and gives any maximum of the density on a bond between two like atoms of a non-metal or metalloid to those atoms.", "Electrons between the atoms, as in an electride, count as an atom's unless the density has a maximum there.", "The remaining notes are on the crystal's structure and ground state.", "r²SCAN leaves the 4f electron of trivalent Ce at the Fermi level, which can make an insulator a metal. A partly filled 4f shell has several states in r²SCAN, and a calculation can end in one that is up to 0.1 eV per atom above the lowest."], "values": {"mean_charges_e": {"Rb": 0.69, "Ce": 2.26, "O": -1.35}, "charges_of_unlike_sites_e": {"Rb1": 0.77, "Rb2": 0.67}, "mean_basin_volumes_Å3": {"Rb": 35.2, "Ce": 16.8, "O": 18.1}, "electrons_outside_the_atoms_per_formula_unit": 0.29}, "structure": {"cell": {"a": 3.726, "b": 20.364, "c": 7.685}, "sites": [["Rb", "2a", 0, 0, 0], ["Rb", "8n", 0, 0.3617, 0.2715], ["Ce", "2d", 0, 0, 0.5], ["O", "4j", 0, 0.1054, 0.5], ["O", "4l", 0, 0.5, 0.2982]], "relaxed_in": "r²SCAN+rVV10", "starting_structure": "a calculated one from the Alexandria database"}, "ground_state": {"method": "r²SCAN+rVV10", "program": "our DFT code", "energy_above_hull_meV_per_atom": 40, "magnetic_order": "none"}, "notes_on_the_results": {"notes": ["The density has maxima away from the nuclei, whose 0.29 electrons per formula unit belong to no atom.", "The basins leave out 9% of the cell, where the density is under 0.001 electrons per bohr³ or belongs to no atom.", "The remaining notes are on the crystal's structure and ground state.", "The crystal's relaxation began in space group C2/m with 10 atoms in the primitive cell, and ended within 0.03 Å of the higher symmetry of space group Cmmm."]}, "run_times": {"this_property": ["Our DFT code, r²SCAN+rVV10 single point with Bader charges (10 atoms, 320 k-points): 35 s on 16 vCPUs (Intel Xeon)."]}}